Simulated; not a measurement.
{"formula": "Hf3N", "space_group": "P6_322", "property": "phonon-limited electrical resistivity", "method": {"name": "Harmonic phonons and their coupling to the electrons by linear response in PBEsol, with spin–orbit coupling, and then the Boltzmann equation, whose result our own script scales to the converged plasma energy", "program": "dft", "known_error": "In our tests on 16 heavy metals it gave 0.6 to 1.3 times the measured resistivities, and typically 0.85 times."}, "notes": ["The mesh of phonons stands for a supercell 11 Å wide. The electrons' smearing of 0.4 eV, with which the phonons were calculated, can hide a weak charge-density wave. For the sums over the Fermi surface, the phonons and their coupling were interpolated onto a much denser mesh.", "The resistivity that is given without an axis is the inverse of the conductivity's mean over directions, the mean free path is a mean too, and the plasma energy a root mean square.", "In our tests on 19 superconductors, which were without spin–orbit coupling, λ in PBEsol missed the value inferred from experiment by a factor of 1.4 on average.", "It's in PBEsol since we don't run r²SCAN's linear response with spin–orbit coupling."], "caution": "Some of these results are doubtful; see the notes after them.", "values": {"resistivity_300K_microohm_cm": 59, "resistivity_by_axis_300K_microohm_cm": {"a": 87, "c": 36}, "resistivity_rise_300K_percent_per_K": 0.37, "resistivity_77K_microohm_cm": 10, "resistivity_of_8nm_wire_along_best_of_three_axes_300K_microohm_cm": 61, "current_weighted_mean_free_path_300K_nm": 6.8, "drude_lifetime_300K_fs": 19, "electronic_thermal_conductivity_by_wiedemann_franz_300K_W_per_m_K": 12, "plasma_energy_eV": 2.1, "plasma_energy_by_axis_eV": {"a": 1.6, "c": 2.8}, "root_mean_square_fermi_speed_1e6_m_per_s": 0.31, "states_of_both_spins_at_fermi_level_per_eV_per_atom": 0.28, "electron_phonon_coupling_lambda": 0.19, "transport_electron_phonon_coupling": 0.23, "phonon_energy_below_which_half_of_the_transport_coupling_lies_meV": 15, "phonon_energy_below_which_half_of_the_resistivity_at_77K_lies_meV": 12}, "structure": {"cell": {"a": 5.562, "c": 5.187}, "sites": [["Hf", "6g", 0.3464, 0, 0], ["N", "2c", "1/3", "2/3", 0.25]], "relaxed_in": "r²SCAN", "starting_structure": "a calculated one from the Alexandria database"}, "ground_state": {"method": "r²SCAN", "program": "dft", "energy_above_hull_meV_per_atom": 0, "magnetic_order": "none"}, "notes_on_the_results": {"notes": ["The values aren't for the structure given, but for the one to which it relaxes again in PBEsol without spin–orbit coupling, where its volume is 2.2% smaller.", "In μΩ cm, the resistivity is 1207 times the transport coupling, λ_tr, over the square of the plasma energy in eV, times 0.94 for how fully 300 K excites the phonons, and times 0.97 for the rest: the current favours the states that scatter least, and the bands change within kT of the Fermi level. The rise with temperature and the value at 77 K are by Ziman's formula, which at 77 K lay 10 to 80% above the full Boltzmann equation in our tests.", "The wire is a square one along c, the best of three directions at right angles, whose walls scatter every electron diffusely. Wires in other directions may differ: in our two tests on cubic metals, they gave up to 7% more in NiAl, and about twice as much in ReO₃.", "The mean free path isn't scaled to the converged plasma energy, and its convergence with the mesh for the Fermi surface wasn't checked. With an eighth of the points on the mesh for the Fermi surface, the resistivity comes out 1% lower, and the wire's differs by 1%. The full mesh's density of states is within 3% of the converged one. The phonons' own mesh wasn't refined. At q = (0, 0, 0.5) and q = (0.5, 0, 0.5) in the reciprocal axes of the cell that is given, where a distortion would double the primitive cell, the phonons are merely interpolated, so an instability there could be missed."]}, "run_times": {"this_property": ["PBEsol single point, 2 runs (8 atoms): 7 s (80 k-points) and 20 s (810 k-points) on 4 vCPUs (AMD EPYC).", "PBEsol relaxation (8 atoms, 7×7×7 k-mesh, 5 steps): 20 s on 4 vCPUs (AMD EPYC).", "PBEsol+SOC DFPT electron–phonon coupling with its ground state, Boltzmann resistivity and Eliashberg equations (8 atoms, 324 k-points, 12-point q-mesh, 6,144-point fine k- and q-mesh): 47 min on 60 vCPUs (Intel Xeon).", "Together these used 47 vCPU-hours."]}}